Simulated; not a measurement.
{"formula": "Ta2VFe5B2", "space_group": "P4/mbm", "property": "a calculation that gave no result", "of": {"calculation": "magnetocrystalline anisotropy", "settings": {"functional": "r2SCAN", "self-consistent": false}}, "method": {"name": "magnetocrystalline anisotropy, for the crystal as relaxed in r²SCAN", "program": "dft"}, "notes": ["The remaining notes are on the crystal's structure and ground state.", "r²SCAN puts the magnetic metals Cr, Fe and Co too low in energy beside many of their compounds, so one that has been made can seem unstable, most of all where that element is among its competing phases.", "r²SCAN can give a metal moments that are too large, or that the real one lacks, and can choose the wrong order."], "caution": "The crystal's structure or ground state is in some doubt; see the notes after the results.", "structure": {"cell": {"a": 8.569, "c": 2.965}, "sites": [["Ta", "4g", 0.1761, 0.6761, 0], ["V", "2a", 0, 0, 0], ["Fe", "2c", 0, 0.5, 0.5], ["Fe", "8j", 0.068, 0.2164, 0.5], ["B", "4g", 0.38, 0.88, 0]], "relaxed_in": "r²SCAN", "starting_structure": "a calculated one from the Alexandria database"}, "ground_state": {"method": "r²SCAN", "program": "dft", "energy_above_hull_meV_per_atom": 136, "magnetic_order": "ferrimagnetic", "kind_of_order_is_decided_in_this_method": false}, "notes_on_the_results": {"notes": ["The anisotropy is not settled, since the spins' response to spin–orbit coupling comes out unstable. An unstable response may be the method's fault, or the calculated collinear order may be no minimum.", "The remaining notes are on the crystal's structure and ground state.", "The magnetic order is undecided, since the lowest states are too close to rank with confidence."]}, "run_times": {"this_calculation": ["r²SCAN single point with force-theorem magnetic anisotropy, stopped by an error, 3 runs (20 atoms, 162 k-points, spin-polarised): 87 s to 4.2 min each on 16 vCPUs (Intel Xeon), summing to 7.4 min."]}}